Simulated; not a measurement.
{"formula": "Rh2Pt4Cu3", "space_group": "C2/m", "property": "orbital make-up of the electronic states", "method": {"name": "r²SCAN, with Löwdin's projections of the states", "program": "our DFT code", "known_error": "In our tests on 61 crystals, our DFT code and VASP agreed within 0.05 eV on a centre and 1 point on a share nine times in ten, but another choice of orbitals often changes a share by 10 to 60% of itself, and typically moves a centre by 0.1 eV, or by 0.3 for an early metal's d and 0.7 for a metal's p."}, "notes": ["Our DFT code projects the states on free atoms' orbitals, made orthogonal by Löwdin's method, and our own script averages over energy, so counts and shares are approximate.", "A shell's centre is the mean energy of the middle 80% of its filled states, over all its element's atoms, and its marks are the means around their 10% and 90% points. Its count includes its share of the bonds, so a formally empty shell has one too.", "Energies are from the Fermi level, and states are counted down to −12 eV. A shell may have gaps between its marks, so its centre is a mean and needn't be a level. Weight in a distant band can pull a mark far out, and the centre too.", "Densities of states are of both spins, and are converged to about 5%, except beside narrow peaks and in dips. Those at the Fermi level are averaged over about 0.1 eV, so beside a steep edge they take in its tail.", "The rest of the states lies in shells that aren't named, such as most elements' outer s, or in no orbital, as between the atoms. Most metals' empty p shells aren't projected on, so their neighbours' counts and shares take in part of that weight.", "These states are calculated without spin–orbit coupling, which would split Pt 5d.", "The remaining notes are on the crystal's structure and ground state.", "The magnetic orders were compared without spin–orbit coupling, which is strong on Rh, and can change which is lowest."], "caution": "The crystal's structure or ground state is in some doubt; see the notes after the results.", "values": {"filled_shells": {"Rh 4d": {"electrons_per_atom": 8.3, "centre_eV": -2.59, "lower_mark_eV": -5.3, "upper_mark_eV": -0.4}, "Pt 5d": {"electrons_per_atom": 9.0, "centre_eV": -3.42, "lower_mark_eV": -5.9, "upper_mark_eV": -0.7}, "Cu 3d": {"electrons_per_atom": 9.7, "centre_eV": -2.46, "lower_mark_eV": -4.2, "upper_mark_eV": -1.0}}, "states_at_the_fermi_level_per_eV_per_atom": 1.08, "mean_states_per_eV_per_atom_in_ranges_from_the_fermi_level": {"−1.5 to 0 eV": 1.46, "−0.3 to 0 eV": 1.33, "0 to 0.3 eV": 0.87, "0 to 1.5 eV": 0.5}, "shares_at_the_fermi_level_percent": {"Pt 5d": 40, "Rh 4d": 38, "Cu 3d": 14, "the rest": 8}, "states_at_the_fermi_level_per_eV_per_atom_of_its_element": {"Rh 4d": 1.86, "Pt 5d": 0.97, "Cu 3d": 0.45}}, "structure": {"cell": {"a": 13.826, "b": 2.723, "c": 6.618, "beta": 92.22}, "sites": [["Rh", "4i", 0.3346, 0, 0.0023], ["Pt", "4i", 0.2242, 0, 0.3289], ["Pt", "4i", 0.4503, 0, 0.6746], ["Cu", "2a", 0, 0, 0], ["Cu", "4i", 0.1104, 0, 0.6648]], "relaxed_in": "r²SCAN", "starting_structure": "a calculated one from the Alexandria database"}, "ground_state": {"method": "r²SCAN", "program": "our DFT code", "energy_above_hull_meV_per_atom": 84, "magnetic_order": "antiferromagnetic", "kind_of_order_is_decided_in_this_method": false}, "notes_on_the_results": {"notes": ["Within 1.5 eV of the Fermi level the density of states, per eV and atom and averaged over about 0.1 eV, is highest (1.85) at −1.40 eV. Within 1.5 eV of the Fermi level it is lowest (0.25) at +1.25 eV.", "The remaining notes are on the crystal's structure and ground state.", "The magnetic order is undecided, since the lowest states are too close to rank with confidence. Only some starts reach its moments, and DFT often gives such a metal moments that the real one lacks, so this one's may not be real.", "Spin–orbit coupling takes the ground state's largest spin moment from 0.49 to 0.26 μB."]}, "run_times": {"this_property": ["Our DFT code, r²SCAN single point with density of states, 2 runs (18 atoms, 2,880-point k-mesh for the density of states, spin-polarised): 8.4 min (507 k-points) and 21 min (1,600 k-points) on 16 vCPUs (Intel Xeon)."]}}